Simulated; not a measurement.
{"formula": "Ru2WAl", "space_group": "P4/mmm", "property": "optical response and colour of a metal", "method": {"name": "r²SCAN", "program": "dft", "known_error": "In our tests on 21 metals, its reflectance near 633 nm missed the measured one by 4 percentage points in the median, but by 19 to 28 in copper, TiN and AuAl₂, and in an earlier test by 38 in VN."}, "notes": ["The spectrum is that of independent particles, without local fields or spin–orbit coupling. The free electrons' damping isn't calculated, but taken as 0.1 eV. The transitions between bands are smeared by 0.1 eV, and their lifetimes, which would smooth peaks and dips, are left out.", "A reflectance is a flat surface's at normal incidence, and the colour is that of its mirror reflection in daylight. They and ε are means over polarisations. The film is free-standing and has that mean ε, and the sunlight is AM1.5G. The sphere is far smaller than the wavelength, and a value for a range is a mean over photon energy.", "The lowest plasmon is taken as the first energy at which ε₁ rises through zero with an ε₂ under 2, or under 5 if that zero is sharp."], "structure": {"cell": {"a": 2.983, "c": 6.272}, "sites": [["Ru", "2g", 0, 0, 0.2608], ["W", "1c", 0.5, 0.5, 0], ["Al", "1d", 0.5, 0.5, 0.5]], "relaxed_in": "r²SCAN", "starting_structure": "a calculated one from the Alexandria database"}, "values": {"unscreened_plasma_energy_of_free_electrons_eV": 5.65, "least_unscreened_plasma_energy_over_polarisations_eV": 2.72, "polarisation_of_plasmon_and_onset": "across c", "lowest_plasmon_eV": null, "interband_onset_eV": null, "reflectance_percent": {"450 nm": 52, "550 nm": 52, "633 nm": 56, "650 nm": 57}, "permittivity_at_633_nm": {"ε1": 6.6, "ε2": 28}, "interband_ε2": {"0.5 eV": 20, "0.75 eV": 9.8, "1 eV": 7.5, "1.25 eV": 11, "1.5 eV": 21, "2 eV": 27, "3 eV": 22, "5 eV": 14}, "colour_CIELAB": {"L*": 78, "a*": 3, "b*": 1, "C*": 3}, "sunlight_absorbed_by_an_opaque_piece_percent": 44, "daylight_through_a_10_nm_film_percent": 19, "width_of_hyperbolic_range_eV": 0.32, "absorption_of_a_small_sphere_in_water_um2_per_um3": {"400 to 700 nm": 9.4, "700 to 1350 nm": 4.3}, "mean_interband_ε2_from_800_to_2500_nm": 12}, "ground_state": {"method": "r²SCAN", "program": "dft", "energy_above_hull_meV_per_atom": 45, "magnetic_order": "none"}, "notes_on_the_results": {"notes": ["The free electrons' plasma energy is 5.65 eV (6.6 across c and 2.7 along c). The plasmon is given for light polarised across c, where the crystal conducts best. That polarisation's ε₁ first rises through zero at 1.20 eV, but with an ε₂ of 13 that is too damped to count as a plasmon. That polarisation has no plasmon up to 24 eV.", "Up to 8 eV, the mean ε₂ of the transitions between bands has local peaks of 34 at 1.8 eV and 25 at 3.9 eV. For light polarised across c, the ε₂ of the transitions between bands is already over 1 at 0.3 eV, the lowest energy that is looked at, so no onset is given.", "Between 0.5 and 5 eV, a small sphere of it in water absorbs with its most prominent peak at 1.16 eV, where its cross-section for each volume is 6.7 μm² per μm³ and ε is −2.8 + 13i for the polarisation that absorbs most. By 5 eV that cross-section has risen further, to 41. The sphere's plasmon needs ε₁ near −3.5 and a small ε₂.", "From 0.72 eV to 1.04 eV the crystal is hyperbolic: ε₁ is negative for one polarisation and positive for another, and in both larger in size than ε₂. The loss matters least at 0.83 eV, where ε is −41 + 16i across c and 16 + 6.3i along c. Its lower end is set by the positive ε₁, and just beyond it ε is 8.1 + 9.0i along c. Its upper end is set by the negative ε₁, and just beyond it ε is −12 + 13i across c."]}, "run_times": {"this_property": ["r²SCAN single point with independent-particle optics (4 atoms, 1,000 k-points, 60 bands, k·p interpolation between the k-points): 37 s on 4 vCPUs (AMD EPYC)."]}}